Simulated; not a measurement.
{"material": "β-AlGaO₃/β-Ga₂O₃ on β-AlGaO₃(001)", "family": "junctions of β-Ga₂O₃'s alloys", "design": {"substrate": "beta-AlGaO3", "face": "001", "first": "beta-AlGaO3", "second": "beta-Ga2O3"}, "junction": "β-AlGaO₃/β-Ga₂O₃ on β-AlGaO₃(001)", "structure": "β-gallia", "substrate": "β-AlGaO₃", "face": "(001)", "method": {"program": "dft", "version": "0.2.0 for most permittivities and relaxations of superlattices", "settings": "PAW at 520 eV. Each layer is relaxed in r²SCAN as a strained bulk crystal. Its band edges are those of a dielectric-dependent hybrid, which is PBE0 with its share of exact exchange set once to the inverse of the layer's electronic permittivity in r²SCAN. r²SCAN adds the shifts from a finer k-mesh and from spin–orbit coupling. The potentials at the atoms of an r²SCAN superlattice line up the two layers, whose middles are held while the interfaces relax, and the barriers are the mean of its two interfaces'."}, "check_against_measurements": {"summary": "The barrier for electrons was compared with 10 measured junctions of β-(Al,Ga)₂O₃ on β-Ga₂O₃ (Bhuiyan et al., 2020, 2021 and 2023; Wakabayashi et al., 2018), each a valence offset from photoemission plus measured gaps, with up to 52% Al, which was rounded to eighths. Its mean error was 0.07 eV in a value and 0.12 eV in a change between two junctions, but nine of the ten come from one laboratory and are uncertain by 0.15 to 0.2 eV, and four are on (100), which isn't offered here since its calculated value depends by up to 0.2 eV on where the alloy's cell is cut. The barrier for holes, on which the type of alignment rests, failed its check, and the face's effect, alloys with In or more Al, other substrates and the gaps are unchecked.", "properties": {"barrier for electrons": {"bar": "met", "least_change_taken_as_resolved": "0.2 eV"}}, "failed": {"barrier for holes": "an error in a change of 0.133 eV, against a bar of 0.06 and 0.125 for predicting no change"}}, "warnings": "An alloy is one small ordered cell, the interfaces are undoped, and the atoms don't vibrate. Whether a layer could be grown, or would relax its strain, separate or take another structure, is untested.", "definitions": "The barrier for electrons is the second layer's conduction edge less the first's, and that for holes is the first's valence edge less the second's. Of the four methods, the last is the result, and the only one that the check against measurements speaks of. The substrate only sets the lattice in the plane. Strain is positive under tension, against a lattice that in an alloy is interpolated linearly between calculated ones.", "barriers_from_the_first_layer_into_the_second_eV": {"r²SCAN": {"electrons": -0.899, "holes": 0.16}, "HSE06": {"electrons": -0.861, "holes": 0.127}, "dielectric-dependent hybrid": {"electrons": -0.994, "holes": -0.099}, "that hybrid with spin–orbit coupling": {"electrons": -0.994, "holes": -0.099}}, "calculated_alignment": "between straddling and staggered, as one barrier is under 0.1 eV", "layers": [{"material": "β-AlGaO₃", "is_an_ordered_model_of_an_alloy": true, "strains_along_the_cell_vectors_in_the_plane_percent": [0.0, 0.0], "principal_strains_in_the_plane_percent": [0.0, 0.0], "strain_along_the_growth_percent": -0.18, "mean_bonds_A": {"Al–O": 1.931, "Ga–O in tetrahedra": 1.842}, "electronic_permittivity_r2scan": 3.34, "share_of_exact_exchange": 0.299, "orbitals_of_the_edges_r2scan": {"valence": {"O 2p": 0.982, "Ga 4p": 0.007}, "conduction": {"O 2s": 0.309, "O 2p": 0.058, "Al 3s": 0.198, "Ga 4s": 0.426, "Ga 4p": 0.008}}, "gap_eV": {"r²SCAN": 3.946, "HSE06": 5.096, "dielectric-dependent hybrid": 6.348, "that hybrid with spin–orbit coupling": 6.349}, "structure_before_relaxing_A": {"symbols": ["O", "O", "O", "O", "O", "O", "O", "O", "O", "O", "O", "O", "Al", "Al", "Al", "Al", "Ga", "Ga", "Ga", "Ga"], "cell": [[12.031, 0.0, 0.0], [0.0, 2.974, 0.0], [-1.37547, 0.0, 5.545978]], "positions": [[1.833813, 0.0, 0.610058], [7.849313, 1.487, 0.610058], [5.61388, 0.0, 1.425316], [11.62938, 1.487, 1.425316], [9.348556, 0.0, 2.423593], [3.333056, 1.487, 2.423593], [1.306973, 0.0, 3.122386], [7.322473, 1.487, 3.122386], [5.04165, 0.0, 4.120662], [-0.97385, 1.487, 4.120662], [8.821716, 0.0, 4.935921], [2.806216, 1.487, 4.935921], [7.508562, 0.0, 1.741437], [1.493062, 1.487, 1.741437], [3.146967, 0.0, 3.804541], [9.162467, 1.487, 3.804541], [10.666239, 0.0, 1.136926], [4.650739, 1.487, 1.136926], [-0.010709, 0.0, 4.409053], [6.004791, 1.487, 4.409053]]}, "structure_after_relaxing_A": {"symbols": ["O", "O", "O", "O", "O", "O", "O", "O", "O", "O", "O", "O", "Al", "Al", "Al", "Al", "Ga", "Ga", "Ga", "Ga"], "cell": [[12.031, 0.0, 0.0], [0.0, 2.974, 0.0], [-1.41516, 0.0, 5.535791]], "positions": [[1.809234, -0.0, 0.648002], [7.824734, 1.487, 0.648002], [5.663588, -0.0, 1.438131], [11.679088, 1.487, 1.438131], [9.301031, -0.0, 2.425845], [3.285531, 1.487, 2.425845], [1.314809, -0.0, 3.109946], [7.330309, 1.487, 3.109946], [4.952252, -0.0, 4.09766], [-1.063248, 1.487, 4.09766], [8.806607, -0.0, 4.887789], [2.791107, 1.487, 4.887789], [7.492344, -0.0, 1.759351], [1.476844, 1.487, 1.759351], [3.123496, -0.0, 3.77644], [9.138996, 1.487, 3.77644], [10.650722, -0.0, 1.130637], [4.635222, 1.487, 1.130637], [-0.034882, -0.0, 4.405154], [5.980618, 1.487, 4.405154]]}}, {"material": "β-Ga₂O₃", "is_an_ordered_model_of_an_alloy": false, "strains_along_the_cell_vectors_in_the_plane_percent": [-1.82, -2.14], "principal_strains_in_the_plane_percent": [-2.14, -1.82], "strain_along_the_growth_percent": 1.33, "mean_bonds_A": {"Ga–O": 1.98, "Ga–O in tetrahedra": 1.835}, "electronic_permittivity_r2scan": 3.76, "share_of_exact_exchange": 0.266, "orbitals_of_the_edges_r2scan": {"valence": {"O 2p": 0.986, "Ga 3d": 0.008}, "conduction": {"O 2s": 0.324, "O 2p": 0.01, "Ga 4s": 0.647, "Ga 4p": 0.019}}, "gap_eV": {"r²SCAN": 3.206, "HSE06": 4.362, "dielectric-dependent hybrid": 5.255, "that hybrid with spin–orbit coupling": 5.256}, "structure_before_relaxing_A": {"symbols": ["O", "O", "O", "O", "O", "O", "O", "O", "O", "O", "O", "O", "Ga", "Ga", "Ga", "Ga", "Ga", "Ga", "Ga", "Ga"], "cell": [[12.031, 0.0, 0.0], [0.0, 2.974, 0.0], [-1.403359, 0.0, 5.709155]], "positions": [[1.830745, 0.0, 0.628007], [7.846245, 1.487, 0.628007], [5.606713, 0.0, 1.467253], [11.622213, 1.487, 1.467253], [9.336369, 0.0, 2.494901], [3.320869, 1.487, 2.494901], [1.291272, 0.0, 3.214254], [7.306772, 1.487, 3.214254], [5.020928, 0.0, 4.241902], [-0.994572, 1.487, 4.241902], [8.796895, 0.0, 5.081148], [2.781395, 1.487, 5.081148], [7.499805, 0.0, 1.792675], [1.484305, 1.487, 1.792675], [3.127835, 0.0, 3.91648], [9.143335, 1.487, 3.91648], [10.660521, 0.0, 1.170377], [4.645021, 1.487, 1.170377], [-0.032881, 0.0, 4.538778], [5.982619, 1.487, 4.538778]]}, "structure_after_relaxing_A": {"symbols": ["O", "O", "O", "O", "O", "O", "O", "O", "O", "O", "O", "O", "Ga", "Ga", "Ga", "Ga", "Ga", "Ga", "Ga", "Ga"], "cell": [[12.031, 0.0, 0.0], [0.0, 2.974, 0.0], [-1.382557, 0.0, 5.715948]], "positions": [[1.880016, -0.0, 0.640642], [7.895516, 1.487, 0.640642], [5.603981, -0.0, 1.435672], [11.619481, 1.487, 1.435672], [9.356822, -0.0, 2.511267], [3.341322, 1.487, 2.511267], [1.29162, -0.0, 3.204681], [7.30712, 1.487, 3.204681], [5.044462, -0.0, 4.280275], [-0.971038, 1.487, 4.280275], [8.768426, -0.0, 5.075306], [2.752926, 1.487, 5.075306], [7.479839, -0.0, 1.81249], [1.464339, 1.487, 1.81249], [3.168603, -0.0, 3.903458], [9.184103, 1.487, 3.903458], [10.606939, -0.0, 1.134264], [4.591439, 1.487, 1.134264], [0.041503, 0.0, 4.581683], [6.057003, 1.487, 4.581683]]}}], "superlattice": {"thicknesses_A": {"β-AlGaO₃": 13.8, "β-Ga₂O₃": 14.3}, "atoms_held": [1, 4, 7, 10, 13, 16, 19, 21, 23, 25, 26, 28, 31, 34, 37, 39, 41, 44, 46, 48, 51, 53, 54, 56, 58, 60, 63, 66, 69, 72, 75, 78, 80, 82, 85, 88, 91, 93, 95, 98], "structure_before_relaxing_A": {"symbols": ["O", "O", "O", "O", "O", "O", "O", "O", "O", "O", "O", "O", "O", "O", "O", "O", "O", "O", "O", "O", "O", "O", "O", "O", "O", "O", "O", "O", "O", "O", "Al", "Al", "Al", "Al", "Al", "Al", "Al", "Al", "Al", "Al", "Ga", "Ga", "Ga", "Ga", "Ga", "Ga", "Ga", "Ga", "Ga", "Ga", "O", "O", "O", "O", "O", "O", "O", "O", "O", "O", "O", "O", "O", "O", "O", "O", "O", "O", "O", "O", "O", "O", "O", "O", "O", "O", "O", "O", "O", "O", "Ga", "Ga", "Ga", "Ga", "Ga", "Ga", "Ga", "Ga", "Ga", "Ga", "Ga", "Ga", "Ga", "Ga", "Ga", "Ga", "Ga", "Ga", "Ga", "Ga"], "cell": [[12.031, 0.0, 0.0], [0.0, 2.974, 0.0], [5.036708, 0.0, 28.129348]], "positions": [[1.809234, 0.0, 0.648002], [12.425074, 0.0, 6.183793], [11.009914, 0.0, 11.719584], [7.824734, 1.487, 0.648002], [6.409574, 1.487, 6.183793], [4.994414, 1.487, 11.719584], [5.663588, 0.0, 1.438131], [4.248428, 0.0, 6.973922], [2.833268, 0.0, 12.509713], [11.679088, 1.487, 1.438131], [10.263928, 1.487, 6.973922], [8.848768, 1.487, 12.509713], [9.301031, 0.0, 2.425845], [7.885871, 0.0, 7.961636], [6.470711, 0.0, 13.497427], [3.285531, 1.487, 2.425845], [1.870371, 1.487, 7.961636], [12.486211, 1.487, 13.497427], [1.314809, 0.0, 3.109946], [11.930649, 0.0, 8.645737], [7.330309, 1.487, 3.109946], [5.915149, 1.487, 8.645737], [4.952252, 0.0, 4.09766], [3.537092, 0.0, 9.633451], [10.967752, 1.487, 4.09766], [9.552592, 1.487, 9.633451], [8.806607, 0.0, 4.887789], [7.391447, 0.0, 10.42358], [2.791107, 1.487, 4.887789], [13.406947, 1.487, 10.42358], [7.492344, 0.0, 1.759351], [6.077184, 0.0, 7.295142], [4.662024, 0.0, 12.830933], [1.476844, 1.487, 1.759351], [12.092684, 1.487, 7.295142], [10.677524, 1.487, 12.830933], [3.123496, 0.0, 3.77644], [1.708336, 0.0, 9.312231], [9.138996, 1.487, 3.77644], [7.723836, 1.487, 9.312231], [10.650722, 0.0, 1.130637], [9.235562, 0.0, 6.666428], [7.820402, 0.0, 12.202219], [4.635222, 1.487, 1.130637], [3.220062, 1.487, 6.666428], [13.835902, 1.487, 12.202219], [11.996118, 0.0, 4.405154], [10.580958, 0.0, 9.940945], [5.980618, 1.487, 4.405154], [4.565458, 1.487, 9.940945], [9.681838, 0.0, 17.338094], [8.299281, 0.0, 23.054042], [3.666338, 1.487, 17.338094], [14.314781, 1.487, 23.054042], [13.405803, 0.0, 18.133124], [12.023246, 0.0, 23.849072], [7.390303, 1.487, 18.133124], [6.007746, 1.487, 23.849072], [5.127644, 0.0, 19.208719], [15.776087, 0.0, 24.924667], [11.143144, 1.487, 19.208719], [9.760587, 1.487, 24.924667], [10.475999, 0.0, 14.186185], [9.093442, 0.0, 19.902133], [7.710885, 0.0, 25.618081], [4.460499, 1.487, 14.186185], [15.108942, 1.487, 19.902133], [13.726385, 1.487, 25.618081], [14.228841, 0.0, 15.261779], [12.846284, 0.0, 20.977727], [11.463727, 0.0, 26.693675], [8.213341, 1.487, 15.261779], [6.830784, 1.487, 20.977727], [5.448227, 1.487, 26.693675], [5.921805, 0.0, 16.05681], [4.539248, 0.0, 21.772758], [15.187691, 0.0, 27.488706], [11.937305, 1.487, 16.05681], [10.554748, 1.487, 21.772758], [9.172191, 1.487, 27.488706], [15.281661, 0.0, 18.509942], [13.899104, 0.0, 24.22589], [9.266161, 1.487, 18.509942], [7.883604, 1.487, 24.22589], [12.352982, 0.0, 14.884962], [10.970425, 0.0, 20.60091], [9.587868, 0.0, 26.316858], [6.337482, 1.487, 14.884962], [4.954925, 1.487, 20.60091], [15.603368, 1.487, 26.316858], [6.377761, 0.0, 17.831716], [4.995204, 0.0, 23.547664], [12.393261, 1.487, 17.831716], [11.010704, 1.487, 23.547664], [9.225882, 0.0, 15.563187], [7.843325, 0.0, 21.279135], [6.460768, 0.0, 26.995083], [3.210382, 1.487, 15.563187], [13.858825, 1.487, 21.279135], [12.476268, 1.487, 26.995083]]}, "structure_after_relaxing_A": {"symbols": ["O", "O", "O", "O", "O", "O", "O", "O", "O", "O", "O", "O", "O", "O", "O", "O", "O", "O", "O", "O", "O", "O", "O", "O", "O", "O", "O", "O", "O", "O", "Al", "Al", "Al", "Al", "Al", "Al", "Al", "Al", "Al", "Al", "Ga", "Ga", "Ga", "Ga", "Ga", "Ga", "Ga", "Ga", "Ga", "Ga", "O", "O", "O", "O", "O", "O", "O", "O", "O", "O", "O", "O", "O", "O", "O", "O", "O", "O", "O", "O", "O", "O", "O", "O", "O", "O", "O", "O", "O", "O", "Ga", "Ga", "Ga", "Ga", "Ga", "Ga", "Ga", "Ga", "Ga", "Ga", "Ga", "Ga", "Ga", "Ga", "Ga", "Ga", "Ga", "Ga", "Ga", "Ga"], "cell": [[12.031, 0.0, 0.0], [0.0, 2.974, 0.0], [5.036708, 0.0, 28.129348]], "positions": [[1.816746, 0.0, 0.651509], [12.425074, 0.0, 6.183793], [11.00068, 0.0, 11.724957], [7.832246, 1.487, 0.651509], [6.409574, 1.487, 6.183793], [4.98518, 1.487, 11.724957], [5.665116, 0.0, 1.422884], [4.248428, 0.0, 6.973922], [2.825124, 0.0, 12.522412], [11.680616, 1.487, 1.422884], [10.263928, 1.487, 6.973922], [8.840624, 1.487, 12.522412], [9.30304, 0.0, 2.42928], [7.885871, 0.0, 7.961636], [6.47478, 0.0, 13.484528], [3.28754, 1.487, 2.42928], [1.870371, 1.487, 7.961636], [12.49028, 1.487, 13.484528], [1.313147, 0.0, 3.107888], [11.930649, 0.0, 8.645737], [7.328647, 1.487, 3.107888], [5.915149, 1.487, 8.645737], [4.953314, 0.0, 4.093656], [3.537092, 0.0, 9.633451], [10.968814, 1.487, 4.093656], [9.552592, 1.487, 9.633451], [8.806607, 0.0, 4.887789], [7.391319, 0.0, 10.422021], [2.791107, 1.487, 4.887789], [13.406819, 1.487, 10.422021], [7.495035, 0.0, 1.756492], [6.077184, 0.0, 7.295142], [4.652186, 0.0, 12.840874], [1.479535, 1.487, 1.756492], [12.092684, 1.487, 7.295142], [10.667686, 1.487, 12.840874], [3.123246, 0.0, 3.776146], [1.708336, 0.0, 9.312231], [9.138746, 1.487, 3.776146], [7.723836, 1.487, 9.312231], [10.648966, 0.0, 1.131052], [9.235562, 0.0, 6.666428], [7.826215, 0.0, 12.198529], [4.633466, 1.487, 1.131052], [3.220062, 1.487, 6.666428], [13.841715, 1.487, 12.198529], [11.996118, 0.0, 4.405154], [10.581784, 0.0, 9.943879], [5.980618, 1.487, 4.405154], [4.566284, 1.487, 9.943879], [9.681738, 0.0, 17.336462], [8.299281, 0.0, 23.054042], [3.666238, 1.487, 17.336462], [14.314781, 1.487, 23.054042], [13.405803, 0.0, 18.133124], [12.02438, 0.0, 23.845708], [7.390303, 1.487, 18.133124], [6.00888, 1.487, 23.845708], [5.127644, 0.0, 19.208719], [15.774137, 0.0, 24.922356], [11.143144, 1.487, 19.208719], [9.758637, 1.487, 24.922356], [10.48259, 0.0, 14.175404], [9.093442, 0.0, 19.902133], [7.713333, 0.0, 25.622343], [4.46709, 1.487, 14.175404], [15.108942, 1.487, 19.902133], [13.728833, 1.487, 25.622343], [14.224562, 0.0, 15.271723], [12.846284, 0.0, 20.977727], [11.464929, 0.0, 26.674734], [8.209062, 1.487, 15.271723], [6.830784, 1.487, 20.977727], [5.449429, 1.487, 26.674734], [5.916942, 0.0, 16.061601], [4.539248, 0.0, 21.772758], [15.197093, 0.0, 27.494208], [11.932442, 1.487, 16.061601], [10.554748, 1.487, 21.772758], [9.181593, 1.487, 27.494208], [15.281661, 0.0, 18.509942], [13.899011, 0.0, 24.226189], [9.266161, 1.487, 18.509942], [7.883511, 1.487, 24.226189], [12.348029, 0.0, 14.894556], [10.970425, 0.0, 20.60091], [9.589437, 0.0, 26.314486], [6.332529, 1.487, 14.894556], [4.954925, 1.487, 20.60091], [15.604937, 1.487, 26.314486], [6.378762, 0.0, 17.834887], [4.995204, 0.0, 23.547664], [12.394262, 1.487, 17.834887], [11.010704, 1.487, 23.547664], [9.233953, 0.0, 15.558455], [7.843325, 0.0, 21.279135], [6.45726, 0.0, 26.994978], [3.218453, 1.487, 15.558455], [13.858825, 1.487, 21.279135], [12.47276, 1.487, 26.994978]]}}, "run_times": ["r²SCAN relaxation of a strained layer in the DFT code, 2 runs (20 atoms): 19 to 29 s each on 16 vCPUs (AMD EPYC, Intel Xeon).", "r²SCAN bands and permittivity of a strained layer in the DFT code, 2 runs (20 atoms): 94 to 99 s each on 16 vCPUs (AMD EPYC).", "r²SCAN, HSE06, dielectric-dependent hybrid and spin–orbit levels of a strained layer in the DFT code, 2 runs (20 atoms): 83 to 106 s each on 16 vCPUs (AMD EPYC, Intel Xeon).", "r²SCAN relaxation of the superlattice (100 atoms): 117 s on 16 vCPUs (Intel Xeon)."]}